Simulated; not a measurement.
{"formula": "CaSeO4", "space_group": "P6_422", "property": "relaxed structure and formation energy", "method": {"name": "r²SCAN", "program": "dft", "known_error": "On oxides and halides in our tests, it missed measured formation enthalpies by 0.07 eV per atom and volumes by 1% on average. Its competing phases and elements may have used any of our builds. Put on one zero, their energies agreed within 0.13 meV per atom in nine of ten, but about one magnetic run in fifty ended in another state."}, "notes": ["A learned potential took the relaxation's first steps, and DFT finished it. No distortion of lower symmetry was looked for, except any that an order of spins or orbitals brings, so the crystal may be unstable against one.", "The hull is built from a list of measured and predicted phases of these elements, in the same method. Most of those were relaxed by a learned potential and then loosely by DFT, which in a few left the potential's cell as it was.", "The formation energy is relative to fcc Ca, trigonal Se and O₂ molecules.", "The gap in r²SCAN is typically 20 to 30% too narrow, by our tests."], "structure": {"cell": {"a": 7.177, "c": 6.612}, "sites": [["Ca", "3c", 0.5, 0, 0], ["Se", "3d", 0.5, 0, 0.5], ["O", "12k", 0.1434, 0.4423, 0.679]], "relaxed_in": "r²SCAN", "before_relaxation": {"source": "a guess, made by putting other elements into another crystal's structure, and relaxing or resizing it with learned potentials", "space_group": "P6_422", "cell": {"a": 7.178, "c": 6.604}, "sites": [["Ca", "3c", 0.5, 0, 0], ["Se", "3d", 0.5, 0, 0.5], ["O", "12k", 0.1433, 0.442, 0.6786]]}}, "values": {"formation_energy_eV_per_atom": -1.794, "energy_above_hull_meV_per_atom": 21, "cohesive_energy_eV_per_atom": 4.46, "band_gap_eV": 4.72, "gap_is_direct": true, "least_direct_gap_eV": 4.72, "density_g_per_cm3": 3.09, "volume_Å3_per_atom": 16.39, "magnetic_order": "none", "dimensions_of_bonding": 3, "is_polar": false, "nearest_neighbours_Å": {"Se–O": 1.64, "Ca–O": 2.38}, "neighbours": {"Ca": "8 O (4 at 2.38 and 4 at 2.62 Å)", "Se": "4 O at 1.64 Å [SeO₄ tetrahedron, angles 103 to 114°]", "O": "1 Se at 1.64 Å and 2 Ca at 2.38 and 2.62 Å"}, "lowest_mixture_of_other_formulas": [{"formula": "CaSeO3", "space_group": "P2_1/c", "share_of_atoms": 0.833, "formation_energy_eV_per_atom": -2.038, "structure_is_from": "the Materials Project"}, {"formula": "O2", "space_group": "C2/m", "share_of_atoms": 0.167, "formation_energy_eV_per_atom": -0.028, "structure_is_from": "the Materials Project"}], "energy_above_that_mixture_meV_per_atom": -91}, "measured": ["Measured on CaSeO4 (tetragonal, I41/a): density 3.93 g/cm³.", "Measured on CaSeO4 (phase not stated): formation enthalpy -1120 kJ/mol, or -1.935 eV/atom.", "Measured on CaSeO4 (phase not stated): formation enthalpy -265.25 kcal/mol (298 K).", "Measured on CaSeO4 (phase not stated): formation enthalpy -1112.1 kJ/mol (powder, 298 K, solution calorimetry)."], "notes_on_the_results": {"notes": ["Through its 8 O, Ca shares edges with 4 Ca and 2 Se, and corners with 4 Se. Through its 4 O, Se shares edges with 2 Ca, and corners with 4 Ca.", "The crystal lies 21 meV per atom above another structure of this formula, one from the Materials Project in space group Cmce. That structure has a formation energy of −1.815 eV per atom and 13.8 Å³ per atom, and is listed with 24 atoms in its primitive cell. On its own mesh of k-points, that structure's gap is 4.5 eV in r²SCAN. The Materials Project or the COD lists a sample in that space group.", "The relaxed crystal is itself among the listed phases, one built by analogy.", "No moments survive from a start with parallel spins.", "The band gap is direct, at Γ."]}, "run_times": {"relaxation_and_ground_state": ["The learned potential PET-MAD, first guess at the structure, which DFT may not use (18 atoms): 10 s on 4 vCPUs (AMD EPYC).", "r²SCAN single point, 2 runs (18 atoms): 22 s (4×4×4 k-mesh, spin-polarised) and 23 s (162 k-points) on 4 vCPUs (AMD EPYC).", "r²SCAN relaxation (18 atoms, 4×4×4 k-mesh, 5 steps): 21 s on 4 vCPUs (AMD EPYC).", "r²SCAN single point with band energies (18 atoms, 4×4×4 k-mesh, bands at 40 k-points): 12 s on 16 vCPUs (AMD EPYC).", "r²SCAN single point with band energies (18 atoms, 4×4×4 k-mesh, bands at 3 k-points): 12 s on 4 vCPUs (AMD EPYC).", "Together these used 9.1 vCPU-minutes."]}}